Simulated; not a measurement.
{"formula": "SrPd4In2Ga", "space_group": "R-3m", "property": "orbital make-up of the electronic states", "method": {"name": "r²SCAN, with Löwdin's projections of the states", "program": "our DFT code", "known_error": "In our tests on 61 crystals, our DFT code and VASP agreed within 0.05 eV on a centre and 1 point on a share nine times in ten, but another choice of orbitals often changes a share by 10 to 60% of itself, and typically moves a centre by 0.1 eV, or by 0.3 for an early metal's d and 0.7 for a metal's p."}, "notes": ["Our DFT code projects the states on free atoms' orbitals, made orthogonal by Löwdin's method, and our own script averages over energy, so counts and shares are approximate.", "A shell's centre is the mean energy of the middle 80% of its filled states, over all its element's atoms, and its marks are the means around their 10% and 90% points. Its count includes its share of the bonds, so a formally empty shell has one too.", "Energies are from the Fermi level, and states are counted down to −12 eV, or −17 for In 5s, In 5p, Ga 4s and Ga 4p. A shell may have gaps between its marks, so its centre is a mean and needn't be a level. Weight in a distant band can pull a mark far out, and the centre too.", "Densities of states are of both spins, and are converged to about 5%, except beside narrow peaks and in dips. Those at the Fermi level are averaged over about 0.1 eV, so beside a steep edge they take in its tail.", "The rest of the states lies in shells that aren't named, such as most elements' outer s, or in no orbital, as between the atoms. Most metals' empty p shells aren't projected on, so their neighbours' counts and shares take in part of that weight.", "The empty d shell of Sr is projected on for the shares, and not for the counts.", "The d shell of Sr is wide enough to take in part of the neighbours' states, so its weight at the Fermi level can be too high.", "These states are calculated without spin–orbit coupling, which would split In 5p."], "structure": {"cell": {"a": 4.513, "c": 27.192}, "sites": [["Sr", "3a", 0, 0, 0], ["Pd", "6c", 0, 0, 0.1372], ["Pd", "6c", 0, 0, 0.4095], ["In", "6c", 0, 0, 0.241], ["Ga", "3b", 0, 0, 0.5]], "relaxed_in": "r²SCAN", "starting_structure": "a calculated one from the Alexandria database"}, "values": {"filled_shells": {"Pd 4d": {"electrons_per_atom": 9.4, "centre_eV": -3.16, "lower_mark_eV": -4.6, "upper_mark_eV": -2.0}, "In 5s": {"electrons_per_atom": 1.2, "centre_eV": -5.97, "lower_mark_eV": -7.9, "upper_mark_eV": -1.7}, "In 5p": {"electrons_per_atom": 2.2, "centre_eV": -2.84, "lower_mark_eV": -6.0, "upper_mark_eV": -0.4}, "Ga 4s": {"electrons_per_atom": 1.1, "centre_eV": -7.06, "lower_mark_eV": -9.2, "upper_mark_eV": -1.3}, "Ga 4p": {"electrons_per_atom": 2.1, "centre_eV": -4.12, "lower_mark_eV": -7.2, "upper_mark_eV": -0.7}}, "states_at_the_fermi_level_per_eV_per_atom": 0.43, "mean_states_per_eV_per_atom_in_ranges_from_the_fermi_level": {"−1.5 to 0 eV": 0.39, "−0.3 to 0 eV": 0.43, "0 to 0.3 eV": 0.39, "0 to 1.5 eV": 0.38}, "shares_at_the_fermi_level_percent": {"Pd 4d": 27, "In 5p": 26, "Sr 4d": 16, "Ga 4p": 9, "In 5s": 5, "Ga 4s": 3, "the rest": 14}, "states_at_the_fermi_level_per_eV_per_atom_of_its_element": {"Sr 4d": 0.55, "Pd 4d": 0.23, "In 5s": 0.081, "In 5p": 0.45, "Ga 4s": 0.12, "Ga 4p": 0.31}}, "ground_state": {"method": "r²SCAN", "program": "our DFT code", "energy_above_hull_meV_per_atom": 93, "magnetic_order": "none"}, "notes_on_the_results": {"notes": ["Within 1.5 eV of the Fermi level the density of states, per eV and atom and averaged over about 0.1 eV, is highest (0.52) at −0.55 eV. Within 1.5 eV of the Fermi level it is lowest (0.28) at −1.25 eV."]}, "run_times": {"this_property": ["Our DFT code, r²SCAN single point with density of states, 2 runs (8 atoms, 9×9×9 k-mesh, 17×17×17 k-mesh for the density of states): 30 to 34 s each on 16 vCPUs (AMD EPYC).", "Of these, the runs added for the analysis of the shells (methods run: r²SCAN) used 8.0 vCPU-minutes.", "Of these, the runs added for the analysis of the Fermi level (methods run: r²SCAN) used 9.1 vCPU-minutes.", "A calculation may also rest on runs that weren't added for it."]}}